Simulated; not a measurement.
{"formula": "La3Zn3Ge2SbO14", "space_group": "P321", "property": "surface energy and band edges", "of": {"face": "(1 1 -2 1)", "terminations": ["half a plane of O, with Zn at 0.44 Å beneath it as cut", "half a plane of O, with O at 0.24 Å beneath it as cut"]}, "method": {"name": "r²SCAN on a slab", "program": "dft"}, "notes": ["The cut leaves half of one plane on each side, and a face that ends in a whole plane can have very different values.", "The cut breaks 7.3 La–O (2.45 to 2.93 Å), 4.1 Zn–O (1.91 to 2.00 Å), 2.1 Sb–O (1.99 Å) and 1.0 Ge–O (1.76 Å) bonds per nm², for the two new faces together.", "The slab's two sides differ, so its energy and stress are their means, and any pair of numbers is in the order of the terminations.", "The slab is bare and stoichiometric. A learned potential (PET-OMat) chose its cut.", "The values leave out spin–orbit coupling.", "The remaining notes are on the crystal's structure and ground state.", "The gap in r²SCAN is typically 20 to 30% too narrow, by our tests."], "caution": "Some of these results are doubtful; see the notes after them.", "values": {"mean_surface_energy_J_per_m2": null, "ionisation_energy_eV": null, "electron_affinity_eV": null}, "structure": {"cell": {"a": 8.328, "c": 5.238}, "sites": [["La", "3e", 0.4213, 0, 0], ["Zn", "3f", 0.7633, 0, 0.5], ["Ge", "2d", "1/3", "2/3", 0.5502], ["Sb", "1a", 0, 0, 0], ["O", "2d", "1/3", "2/3", 0.2169], ["O", "6g", 0.0837, 0.2238, 0.2192], ["O", "6g", 0.1516, 0.6811, 0.6994]], "relaxed_in": "r²SCAN", "starting_structure": "a measured one from the Crystallography Open Database", "slab": {"atoms": 138, "thickness_A": 19.6, "surface_cell": {"a": 9.84, "b": 9.84, "gamma": 85.7}}}, "ground_state": {"method": "r²SCAN", "program": "dft", "energy_above_hull_meV_per_atom": 3, "magnetic_order": "none"}, "notes_on_the_results": {"notes": ["As cut, the slab has an electric field inside, from a polar cut or from charge that passes between its sides, and it wasn't relaxed. Another termination of this face needn't have one. Such a field tilts a slab's levels, and makes its energy depend on its thickness. So its figures are unreliable, and none is given as a value.", "The remaining notes are on the crystal's structure and ground state.", "The crystal's relaxation began in space group C2 with 23 atoms in the primitive cell, and ended within 0.03 Å of the higher symmetry of space group P321."], "on_the_method": {"known_error": "None applies, since it gives no value."}}, "run_times": {"this_property": ["The learned potential PET-OMat, first guess at the structure, which DFT may not use (23 atoms): 10 s on 4 vCPUs (Intel Xeon).", "The learned potential PET-OMat, screening and relaxations of candidate slabs, 5 runs (at most 128 atoms): from 1.9 min (1 face) to 9.6 min (13 faces) on 16 vCPUs, summing to 21 min.", "r²SCAN relaxation in a fixed cell, 4 runs (cell with vacuum): from 38 s (46 atoms, 8 k-points, 7 steps) to 1.9 min (115 atoms, 4 k-points, 9 steps) on 16 vCPUs (AMD EPYC), summing to 4.3 min.", "r²SCAN single point, 20 runs: from 15 s (46 atoms, 6 k-points, cell with vacuum) to 13 min (138 atoms, 35 k-points, cell with vacuum) on 16 vCPUs, summing to 64 min.", "r²SCAN single point, 5 runs (23 atoms): from 25 s (54 k-points) to 47 s (72 k-points) on 4 vCPUs (AMD EPYC), summing to 3.1 min.", "r²SCAN single point with band energies, 2 runs (cell with vacuum): 96 s (69 atoms, 12 k-points, bands at 29 k-points) and 5.1 min (115 atoms, 9 k-points, bands at 17 k-points) on 16 vCPUs (AMD EPYC).", "r²SCAN single point with band energies, 2 runs (23 atoms, bands at 1 k-point): 18 s (32 k-points) and 20 s (30 k-points) on 4 vCPUs (AMD EPYC).", "HSE06 single point with band energies (23 atoms, 32 k-points, bands at 3 k-points): 63 s on 16 vCPUs (AMD EPYC).", "HSE06 single point, 2 runs (cell with vacuum): 74 s (46 atoms, 6 k-points) and 1.8 min (69 atoms, 4 k-points) on 16 vCPUs (AMD EPYC).", "Together these used 27 vCPU-hours.", "These runs were for 7 cuts of its faces together."]}}